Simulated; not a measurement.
{"formula": "Na7O2(PO4)", "space_group": "Ibam", "property": "effective masses", "method": {"name": "r²SCAN without spin–orbit coupling or phonons, as the bare bands' conductivity masses, averaged over each edge's carriers at 300 K", "program": "The DFT code and BoltzTraP2 26.3.1", "known_error": "We have no test on bands as narrow as its holes', whose masses depend strongly on the functional, and whose real carriers often hop as small polarons, while in our tests the electrons' masses of 12 semiconductors were 8% off HSE06's."}, "notes": ["A carrier's mass is the harmonic mean over directions.", "The distance to the next band is the least at one k-point, among the states within 0.1 eV of the edge.", "Values are capped at 50 mₑ. A heavier mass is only rough, and the interpolation's noise can make it far too light.", "Coordinates of k are in the reciprocal axes of the conventional cell.", "The remaining notes are on the crystal's structure and ground state.", "The gap in r²SCAN is typically 20 to 30% too narrow, by our tests."], "values": {"electron_mass_mₑ": 0.46, "electron_masses_by_direction_mₑ": {"along c": 0.43, "along b": 0.48, "along a": 0.49}, "electron_density_of_states_mass_mₑ": 0.46, "effective_density_of_conduction_states_at_300_K_per_cm3": 7.7e+18, "conduction_bottom_at": "Γ", "distance_to_the_next_conduction_band_eV": 2.24, "hole_mass_mₑ": 16, "hole_masses_by_direction_mₑ": {"along a": 6.6, "along b": 34, "along c": "over 50"}, "hole_density_of_states_mass_mₑ": 19, "effective_density_of_valence_states_at_300_K_per_cm3": 2.1e+21, "valence_top_at": "near k = (0.59, 0, 0)", "distance_to_the_next_valence_band_eV": 0.0}, "structure": {"cell": {"a": 5.963, "b": 10.692, "c": 12.071}, "sites": [["Na", "4a", 0, 0, 0.25], ["Na", "8j", 0.2195, 0.0366, 0], ["Na", "16k", 0.137, 0.2696, 0.1145], ["P", "4b", 0.5, 0, 0.25], ["O", "8j", 0.0941, 0.8399, 0], ["O", "16k", 0.1527, 0.4139, 0.3208]], "relaxed_in": "r²SCAN", "starting_structure": "a calculated one from the Alexandria database"}, "ground_state": {"method": "r²SCAN", "program": "dft", "energy_above_hull_meV_per_atom": 43, "magnetic_order": "none"}, "notes_on_the_results": {"notes": ["Holes, whose edge lies at a point near k = (0.59, 0, 0): 6.60 mₑ along a, 33.6 along b and 780 along c, with a harmonic mean of 16.4. Their density-of-states mass, with all bands and valleys, is 18.9 mₑ. At the edge's own wavevector, the next band lies 0.04 eV lower. Among the states within 0.1 eV of the edge, that vertical distance falls to zero."]}, "run_times": {"this_property": ["r²SCAN single point with band energies, 5 runs (28 atoms, 32 k-points): from 12 s (bands at 31 k-points) to 57 s (bands at 320 k-points) on 16 vCPUs (Intel Xeon), summing to 2.6 min.", "r²SCAN single point with band energies, 2 runs (28 atoms, 32 k-points): 18 s (bands at 1 k-point) and 26 s (bands at 4 k-points) on 4 vCPUs (Intel Xeon).", "BoltzTraP2, band interpolation and Boltzmann transport (28 atoms, 8 bands, 267 irreducible k-points): 15 s on 4 vCPUs (AMD EPYC).", "Together these used 46 vCPU-minutes."]}}